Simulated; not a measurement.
{"formula": "CaMgSe2", "space_group": "R-3m", "property": "point defect", "of": {"defect": "Mg vacancy"}, "method": {"name": "HSE06 supercell at one k-point, with the atoms held where r²SCAN left them after a search in PBEsol, and corrected for its size", "program": "VASP 6.6.1, with our DFT code for the band gap and the permittivities, and pydefect 0.10.1 for the correction", "known_error": "This sort of defect wasn't checked systematically, but donors' levels deeper than 0.1 eV were 0.3 eV from measured ones on average, and anion vacancies' 0.5 eV; it binds localised holes less deeply than our study in r²SCAN, by up to 2 eV in the widest gaps."}, "notes": ["Charges from +4 to −2 were calculated, in a supercell of 48 atoms whose images lie 10.7 Å apart. There, at one mean-value k-point, away from Γ, VASP relaxed 32 defect structures with PBEsol, and then, with r²SCAN, the best at each charge that the defect held. A relaxation stops, often at its first step in the second functional, once it is predicted to gain under 4 meV more in the first or 8 meV in the second, and that gain is counted. One that runs out of steps may have up to 50 meV left. The size correction (after Kumagai and Oba) uses a static permittivity of 13.6 to 13.7 by axis.", "At a charge of 0 or above, the vacancy's holes can bond the anions around it in many ways. So further starting structures brought those anions together, or moved one towards the empty site. The most promising new structures, if any, were also relaxed in r²SCAN, and count where it finds them clearly lower. A still lower one isn't ruled out.", "The remaining notes are on the crystal's structure and ground state.", "The gap in r²SCAN is typically 20 to 30% too narrow, by our tests."], "caution": "Some of these results are doubtful; see the notes after them.", "structure": {"cell": {"a": 4.034, "c": 19.771}, "sites": [["Ca", "3a", 0, 0, 0], ["Mg", "3b", 0, 0, 0.5], ["Se", "6c", 0, 0, 0.2433]], "relaxed_in": "r²SCAN", "starting_structure": "a calculated one from the Alexandria database"}, "values": {"host_band_gap_eV": 3.37, "stable_charges": null, "transition_levels": [{"charges": "+2/-2", "above_valence_band_eV": null, "below_conduction_band_eV": null}]}, "ground_state": {"method": "r²SCAN", "program": "our DFT code", "energy_above_hull_meV_per_atom": 27, "magnetic_order": "none"}, "notes_on_the_results": {"notes": ["VASP then ran HSE06 on four of the defect's structures and on the perfect cell, with the atoms held. Those are the states that were stable in r²SCAN or might become so, and the hybrid hasn't tested any other charge. The valence-band top is the perfect cell's highest level, moved by r²SCAN's step from its k-point to the true top, and the gap of 3.4 eV is HSE06's by our DFT code.", "As the Fermi level rises through the gap, the defect's charge seems to go from +2 to −2. (+2/−2) isn't settled: at a charge of 0, a further hole may well be held like the one before it, but this method can't show by how much. The charge of +2 may not be stable at all, since the state at a charge of −1 may lie lower.", "Counting from the valence-band top, the study from r²SCAN's energies, in the same gap, has (+2/−1) unsettled at 0.36 eV; (−1/−2) at 0.57 eV. That study's energy at a charge of −1 isn't plain r²SCAN's, whose self-interaction tends to spread a carrier. The trapped hole's energy is taken from its orbital, as calculated in the same structure without that carrier. Not all of that study's levels are settled.", "At a charge of −2, its 6 nearest Se (at first 2.78 Å away) move about 0.1 Å outwards. At a charge of +2, one Se atom nearby moves 2.3 Å, into the empty site, and then has 4 Se at 2.63 to 2.81 Å.", "With self-interaction taken out, the study in r²SCAN traps a hole 0.57 eV from the valence-band top, at a charge of −1. Methods can differ by half an eV or more on such a carrier, even on one structure.", "These further numbers aren't settled. A state at a charge of −1 isn't counted, since a carrier is bound less than in r²SCAN with its self-interaction taken out. If it is counted, then by HSE06's own states, at +2, +1, −1 and −2, the metastable (−1/−2) lies 0.26 eV above the valence-band top, and (+2/−2) lies 0.45 eV above the valence-band top. The energy of so spread a hole depends on the cell. At its one k-point, the perfect crystal's highest filled level lies 0.18 eV below the valence-band top, and the hole gains up to 0.12 eV by exchange with itself.", "At a charge of +2 it has in effect become Se on Mg's site beside a vacancy of Se. No barrier to that change was calculated, so a plain vacancy may persist, with other levels. Only the nearest neighbours are listed, so longer bonds may be left out.", "The study in r²SCAN has these doubts, which the hybrid hasn't tested. With the Fermi level at the valence-band top, Ca on Mg's site and a distant vacancy of Ca together cost 0.6 eV less, so there this vacancy may turn into such a pair.", "HSE06 often makes so wide a gap too narrow, by a few tenths of an eV or, in the widest, by over 2 eV, so levels may lie further from one edge or both than is given, and one just inside the true gap may be missed."]}, "run_times": {"this_property": ["Our DFT code, r²SCAN single point (4 atoms, 108 k-points): 3 s on 4 vCPUs (Intel Xeon).", "Our DFT code, HSE06 single point (4 atoms, 108 k-points): 6 s on 16 vCPUs (Intel Xeon).", "Our DFT code, r²SCAN single point with band energies (4 atoms, 196 k-points, bands at 4 k-points): 4 s on 4 vCPUs (Intel Xeon).", "Our DFT code, r²SCAN DFPT Γ-point phonons, permittivity and Born charges with their ground state (4 atoms, 108 k-points, further k-points of its own for the field's response): 26 s on 4 vCPUs (AMD EPYC).", "pydefect, finite-size charge corrections, 42 runs: 2 to 4 s each on 4 vCPUs (AMD EPYC), summing to 1.8 min.", "Its runs, timed or not, include those on the perfect crystal, and the semilocal search for the defect's structures."]}}